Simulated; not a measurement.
{"material": "amorphous SiO₂/largely crystalline HfO₂ with an oxide layer of 50% Nb and 50% Y", "family": "dipole layers between amorphous silica and largely crystalline hafnia", "design": {"dopant": "Nb", "codopant": "Y", "share": 50}, "added_cations_1e14_per_cm2": {"Nb": 3.63, "Y": 3.63}, "method": "Learned potentials made this structure. NEP89 quenched the two films, and PET-MAD relaxed them, and then, with every mass set to 25 u, melted the middle of the stack at 5000 K, held it at 3200 K for 4.5 ps, cooled it to 1400 K in 9 ps and then to 100 K, and relaxed it. r²SCAN at 500 eV (PAW, Γ point, dipole correction) then relaxed it for up to 12 steps, towards 0.12 eV/Å. Atoms tagged 0 stayed where the potentials put them, and those tagged 2 moved as one body. The undoped stacks' and crystalline oxides' values were calculated beforehand in the DFT code, with the same PAW files. A threshold shift is the vacuum step of a blank, which is the same stack with a layer of HfO₂, less this stack's.", "check_against_measurements": "This method missed its check: for six elements, differences between mean shifts were 0.32 V off, where 0.25 was allowed and predicting no change gives 0.44. That supports a large change's direction, and not its size. The other quantities are unchecked. No measured shift was compared for Nb. Measured with Y alone, in other stacks: −0.14 V for 0.1 nm of its oxide, and −0.22 V for 0.7 nm (Zheng et al., IEEE Transactions on Electron Devices, 2022).", "limits": "There is no silicon channel, gate metal or fixed charge, and the layer was put at the interface by hand. The potentials have no explicit long-range electrostatics. PET-MAD's energies favour large dipoles more than r²SCAN's do, so it probably exaggerates differences between layers. The slab's free faces can set its gap. The melt's height is fixed by an assumed volume for each oxide, which the added thickness mostly repeats.", "note": "This is one small glass. Its step scatters from glass to glass by 0.6 to 1.2 V, depending on the layer, so only the mean of many is a prediction. A state's shares are as the DFT code divides it among the atoms, and another division would give other shares.", "zero_of_the_shifts": "The blank only adds HfO₂ to HfO₂, which should shift nothing, yet its vacuum step lies 0.26 ± 0.05 V from that of the stack with no layer, for an unknown cause. So the zero of these shifts is unsure by about that much, and those from the blank were mostly more negative than the measured ones. This layer's mean shift is negative from the blank and positive from the stack with no layer, so the calculation doesn't show which way it moves a threshold.", "threshold_shift_of_all_cells_V": {"mean": -0.158, "standard_error": 0.061, "cells": 126, "mean_from_the_stack_with_no_layer": 0.104}, "r2SCAN": {"vacuum_step_hafnia_less_silica_eV": 0.723, "slab_gap_eV": 3.411, "highest_filled_state_shares": {"O": 0.95, "Si": 0.0, "Hf": 0.05, "Nb": 0.0, "Y": 0.0}, "lowest_empty_state_shares": {"O": 0.71, "Si": 0.28, "Hf": 0.0, "Nb": 0.01, "Y": 0.01}, "threshold_shift_V": -2.216, "largest_force_left_eV_per_angstrom": 0.12, "dopants": {"Nb": {"effective_coordination_number": 4.37, "oxygen_bond_angstrom": 1.903, "share_of_its_oxygens_on_Si": 0.06, "share_of_its_oxygens_on_Hf": 0.53}, "Y": {"effective_coordination_number": 4.91, "oxygen_bond_angstrom": 2.245, "share_of_its_oxygens_on_Si": 0.33, "share_of_its_oxygens_on_Hf": 0.39}}, "Si_O_Si_bridges": 44, "oxygens_on_one_Si": 7, "O_O_bonds": 0}, "HSE06_on_that_structure": {"vacuum_step_hafnia_less_silica_eV": 0.701, "slab_gap_eV": 4.32}, "structure_from_the_learned_potentials": {"cell_angstrom": [10.5, 10.5, 30.0], "elements": "O Si Si O O Si Si O O Si O O Si O O O O O Si O O O O O O O O O Si O O Si O O O Si Si O O O Si O O O Si O O Si O O Si Si Si O Si O O O O Si O O Si Si Si O Si Si O O O O Hf Hf O Hf Hf O O O Hf Hf O O O O O O O O O O Hf O O O Hf Hf Hf O O O O O O Hf O Hf O O O O O O O O O Hf Hf Hf O O O Hf O O O Hf O O Hf Hf Hf O O Hf O O Hf O O Hf O Hf Nb O Y Y O O O O O O O O O Y O O O O Y O O Nb Nb Nb", "tags": "100010111110100100110000101010101110111100001000010111000110101000100110121112112212122212122221121221112221121211222221211111121211212222111122111111111111111111111111", "positions_angstrom": [[10.185, 0.061, 10.189], [2.773, 7.508, 6.326], [5.548, 6.995, 7.131], [3.584, 1.217, 8.072], [2.776, 0.847, 10.509], [3.217, 6.475, 8.837], [0.068, 4.92, 10.796], [3.0, 2.502, 12.435], [4.856, 10.027, 9.737], [6.009, 9.543, 10.75], [8.213, 2.492, 9.536], [2.497, 7.604, 7.926], [2.509, 0.977, 12.117], [8.548, 8.969, 6.169], [0.393, 4.509, 6.905], [9.848, 8.972, 12.345], [6.854, 7.806, 7.643], [10.115, 5.268, 9.268], [4.062, 0.939, 9.563], [6.08, 8.004, 10.961], [9.142, 8.653, 8.739], [6.147, 5.694, 6.369], [2.276, 0.732, 5.939], [8.913, 0.657, 7.706], [1.439, 4.08, 11.068], [10.33, 0.14, 5.561], [3.329, 10.348, 12.904], [8.212, 4.478, 7.612], [10.169, 10.422, 11.833], [4.796, 1.503, 5.789], [9.233, 4.149, 11.376], [2.027, 4.667, 6.859], [2.926, 6.776, 10.426], [8.893, 0.804, 12.36], [5.115, 2.11, 10.02], [0.05, 9.358, 9.159], [5.309, 3.707, 9.799], [4.168, 7.75, 13.684], [6.213, 10.387, 12.162], [1.912, 8.111, 12.526], [6.69, 4.342, 7.07], [7.545, 0.778, 5.445], [4.416, 7.71, 6.174], [2.776, 3.269, 6.449], [7.426, 0.879, 11.797], [5.593, 3.934, 8.212], [2.401, 5.958, 5.891], [9.656, 5.201, 7.721], [9.346, 6.672, 7.11], [7.134, 2.451, 11.9], [8.824, 0.057, 6.174], [2.901, 4.012, 11.845], [1.545, 7.45, 11.16], [0.983, 8.349, 9.96], [1.202, 10.078, 6.266], [2.55, 5.073, 8.347], [4.798, 6.534, 8.491], [0.371, 6.338, 11.498], [4.078, 4.359, 10.638], [6.364, 1.635, 6.202], [6.637, 4.422, 10.496], [6.475, 1.238, 7.784], [7.896, 3.438, 10.85], [3.366, 1.736, 6.556], [7.773, 1.135, 8.768], [0.888, 9.844, 7.857], [3.352, 9.132, 14.01], [8.456, 7.984, 7.434], [6.737, 3.186, 5.957], [3.349, 5.087, 12.95], [7.362, 0.176, 10.129], [1.851, 8.677, 5.673], [4.662, 3.553, 20.441], [4.576, 2.159, 24.129], [9.791, 4.614, 20.783], [8.084, 3.172, 20.433], [1.05, 8.378, 20.487], [2.825, 1.011, 24.553], [8.366, 7.519, 14.959], [4.779, 9.763, 18.873], [2.822, 10.077, 23.026], [6.328, 10.075, 23.024], [2.38, 7.071, 19.9], [4.575, 3.412, 22.547], [4.391, 9.822, 15.092], [6.328, 8.702, 24.494], [9.826, 8.701, 24.505], [8.086, 8.664, 22.542], [5.902, 0.859, 17.2], [2.823, 6.263, 24.554], [6.729, 9.996, 20.791], [4.576, 0.688, 22.738], [9.823, 4.821, 23.03], [8.075, 5.94, 22.734], [6.326, 1.01, 24.552], [1.44, 1.631, 19.503], [6.152, 0.778, 19.359], [4.575, 7.41, 24.126], [2.667, 5.847, 18.404], [1.067, 8.664, 22.542], [8.078, 3.414, 22.545], [9.851, 9.787, 20.872], [6.793, 7.3, 19.746], [6.285, 2.237, 20.741], [1.074, 0.691, 22.737], [2.822, 4.823, 23.032], [4.574, 5.937, 22.739], [9.812, 5.672, 18.644], [6.347, 4.718, 20.792], [6.327, 3.452, 24.5], [4.24, 1.815, 19.421], [8.077, 0.691, 22.734], [8.219, 6.494, 17.43], [8.535, 9.465, 18.46], [1.074, 3.412, 22.55], [2.821, 8.703, 24.494], [6.325, 6.262, 24.553], [8.077, 2.158, 24.128], [6.325, 4.824, 23.029], [6.496, 5.729, 18.707], [4.576, 8.662, 22.542], [6.407, 8.569, 16.674], [2.578, 9.82, 20.894], [9.936, 0.663, 19.138], [9.808, 7.277, 19.985], [8.039, 4.428, 18.841], [1.125, 4.599, 18.926], [8.077, 7.41, 24.125], [1.014, 9.519, 18.773], [9.821, 3.45, 24.504], [0.962, 3.337, 20.471], [2.897, 0.264, 19.193], [1.072, 7.411, 24.126], [2.809, 4.204, 20.935], [9.822, 6.258, 24.554], [9.825, 10.072, 23.028], [9.825, 1.007, 24.555], [1.073, 5.938, 22.738], [1.612, 8.581, 16.966], [5.823, 5.72, 16.691], [10.274, 1.268, 17.358], [8.125, 8.575, 20.367], [2.825, 3.452, 24.505], [1.074, 2.157, 24.132], [0.844, 4.467, 15.701], [8.227, 0.071, 15.726], [0.092, 7.888, 14.019], [5.014, 6.476, 12.182], [0.834, 6.75, 17.629], [10.014, 4.293, 16.984], [3.311, 7.327, 17.024], [6.038, 5.923, 14.068], [2.945, 10.151, 17.235], [8.008, 1.597, 18.962], [10.256, 8.758, 16.15], [9.792, 2.09, 20.629], [2.64, 4.735, 16.377], [9.082, 2.277, 16.045], [0.542, 5.836, 14.537], [0.943, 0.74, 12.399], [2.015, 8.804, 14.925], [4.524, 4.965, 18.898], [4.085, 6.076, 15.308], [0.375, 2.904, 14.892], [8.053, 4.306, 15.26], [7.378, 5.94, 15.518], [4.98, 9.828, 16.885], [8.356, 8.984, 16.533]]}, "structure_after_r2SCAN": {"cell_angstrom": [10.5, 10.5, 30.0], "elements": "O Si Si O O Si Si O O Si O O Si O O O O O Si O O O O O O O O O Si O O Si O O O Si Si O O O Si O O O Si O O Si O O Si Si Si O Si O O O O Si O O Si Si Si O Si Si O O O O Hf Hf O Hf Hf O O O Hf Hf O O O O O O O O O O Hf O O O Hf Hf Hf O O O O O O Hf O Hf O O O O O O O O O Hf Hf Hf O O O Hf O O O Hf O O Hf Hf Hf O O Hf O O Hf O O Hf O Hf Nb O Y Y O O O O O O O O O Y O O O O Y O O Nb Nb Nb", "tags": "100010111110100100110000101010101110111100001000010111000110101000100110121112112212122212122221121221112221121211222221211111121211212222111122111111111111111111111111", "positions_angstrom": [[10.232, 0.077, 10.17], [2.773, 7.508, 6.326], [5.548, 6.995, 7.131], [3.584, 1.217, 8.072], [2.761, 0.871, 10.466], [3.217, 6.475, 8.837], [0.077, 4.925, 10.802], [3.036, 2.507, 12.394], [4.87, 10.025, 9.734], [6.057, 9.531, 10.707], [8.211, 2.492, 9.532], [2.497, 7.604, 7.926], [2.534, 0.986, 12.086], [8.548, 8.969, 6.169], [0.393, 4.509, 6.905], [9.879, 8.968, 12.281], [6.854, 7.806, 7.643], [10.115, 5.268, 9.268], [4.072, 0.932, 9.562], [6.196, 7.989, 10.82], [9.142, 8.653, 8.739], [6.147, 5.694, 6.369], [2.276, 0.732, 5.939], [8.913, 0.657, 7.706], [1.45, 4.091, 11.063], [10.33, 0.14, 5.561], [3.407, 10.36, 12.8], [8.212, 4.478, 7.612], [10.208, 10.425, 11.82], [4.796, 1.503, 5.789], [9.235, 4.154, 11.371], [2.027, 4.667, 6.859], [2.931, 6.757, 10.406], [8.932, 0.825, 12.321], [5.144, 2.088, 10.012], [0.05, 9.358, 9.159], [5.314, 3.682, 9.792], [4.27, 7.724, 13.446], [6.262, 10.336, 12.138], [1.956, 8.195, 12.407], [6.69, 4.342, 7.07], [7.545, 0.778, 5.445], [4.416, 7.71, 6.174], [2.776, 3.269, 6.449], [7.451, 0.859, 11.806], [5.593, 3.934, 8.212], [2.401, 5.958, 5.891], [9.656, 5.201, 7.721], [9.346, 6.672, 7.11], [7.134, 2.427, 11.895], [8.824, 0.057, 6.174], [2.93, 4.017, 11.813], [1.562, 7.454, 11.107], [0.97, 8.291, 9.881], [1.202, 10.078, 6.266], [2.55, 5.073, 8.347], [4.798, 6.534, 8.491], [0.387, 6.35, 11.481], [4.054, 4.332, 10.55], [6.364, 1.635, 6.202], [6.636, 4.405, 10.495], [6.475, 1.238, 7.784], [7.902, 3.426, 10.86], [3.366, 1.736, 6.556], [7.773, 1.135, 8.768], [0.888, 9.844, 7.857], [3.504, 9.105, 13.862], [8.456, 7.984, 7.434], [6.737, 3.186, 5.957], [3.461, 5.082, 12.878], [7.385, 0.17, 10.105], [1.851, 8.677, 5.673], [4.911, 3.466, 20.205], [4.833, 2.08, 23.879], [10.045, 4.546, 20.522], [8.334, 3.109, 20.186], [1.289, 8.323, 20.26], [3.082, 0.932, 24.303], [8.556, 7.487, 14.739], [5.053, 9.694, 18.637], [3.08, 9.998, 22.776], [6.585, 9.996, 22.774], [2.588, 7.009, 19.627], [4.832, 3.333, 22.297], [4.618, 9.75, 14.877], [6.584, 8.623, 24.244], [10.083, 8.622, 24.255], [8.343, 8.585, 22.292], [6.141, 0.8, 16.946], [3.08, 6.184, 24.304], [6.996, 9.94, 20.538], [4.832, 0.609, 22.488], [10.08, 4.742, 22.78], [8.332, 5.861, 22.484], [6.583, 0.931, 24.302], [1.697, 1.557, 19.261], [6.428, 0.716, 19.113], [4.832, 7.331, 23.876], [2.912, 5.726, 18.2], [1.324, 8.585, 22.292], [8.335, 3.335, 22.295], [10.103, 9.724, 20.622], [7.034, 7.238, 19.504], [6.552, 2.162, 20.488], [1.331, 0.612, 22.487], [3.079, 4.744, 22.782], [4.831, 5.858, 22.489], [10.045, 5.589, 18.437], [6.59, 4.642, 20.535], [6.584, 3.373, 24.25], [4.498, 1.732, 19.19], [8.334, 0.612, 22.484], [8.431, 6.429, 17.184], [8.723, 9.429, 18.241], [1.331, 3.334, 22.3], [3.078, 8.624, 24.244], [6.582, 6.183, 24.303], [8.334, 2.079, 23.878], [6.582, 4.745, 22.779], [6.719, 5.657, 18.492], [4.833, 8.583, 22.292], [6.622, 8.48, 16.429], [2.832, 9.746, 20.64], [10.186, 0.594, 18.896], [10.054, 7.226, 19.72], [8.27, 4.379, 18.605], [1.359, 4.496, 18.673], [8.334, 7.331, 23.875], [1.242, 9.454, 18.543], [10.078, 3.371, 24.254], [1.217, 3.253, 20.233], [3.147, 0.202, 18.957], [1.329, 7.332, 23.877], [3.058, 4.146, 20.666], [10.079, 6.179, 24.304], [10.082, 9.993, 22.778], [10.082, 0.928, 24.305], [1.33, 5.859, 22.488], [1.831, 8.475, 16.795], [6.032, 5.64, 16.473], [10.554, 1.182, 17.111], [8.37, 8.498, 20.138], [3.082, 3.374, 24.255], [1.331, 2.078, 23.882], [1.047, 4.434, 15.55], [8.464, 0.026, 15.491], [0.226, 7.834, 13.918], [5.187, 6.428, 12.05], [1.064, 6.594, 17.334], [10.176, 4.208, 16.794], [3.54, 7.232, 16.824], [6.217, 5.903, 13.853], [3.196, 10.046, 17.025], [8.266, 1.572, 18.662], [10.449, 8.66, 16.016], [10.038, 2.024, 20.37], [2.87, 4.641, 16.173], [9.281, 2.238, 15.927], [0.779, 5.794, 14.36], [0.976, 0.748, 12.387], [2.193, 8.758, 14.787], [4.762, 4.865, 18.657], [4.27, 6.007, 15.122], [0.58, 2.893, 14.718], [8.265, 4.284, 15.003], [7.59, 5.903, 15.326], [5.216, 9.767, 16.674], [8.551, 8.949, 16.32]]}, "run_times": ["melt and quench of 2 cells with the learned potential PET-MAD, 64 runs (168 atoms): 2,430 to 6,181 s each on 4 vCPUs (AMD EPYC, Intel Xeon).", "r²SCAN relaxation, 128 runs (168 atoms): 105 to 1,023 s each on 16 vCPUs (AMD EPYC, Intel Xeon).", "HSE06 single point, 4 runs (168 atoms): 433 to 1,474 s each on 16 vCPUs (AMD EPYC, Intel Xeon)."]}